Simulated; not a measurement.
{"series": "Substitutes for As, and its vacancy, at the 90° Shockley partial (As core; double period) in BAs", "what_changes": "the defect", "about": "These values are gathered from the members' own records, and the series may have further members that aren't given here. A pair of members is compared in the methods that have both. The methods disagree on it if two put it in opposite orders, each by more than any stated margin, and it's otherwise too close to tell if one is within that margin. Signs are counted likewise. A percentage is null where the mean size is within the margin. Agreement between methods doesn't show that they're right.", "quantities": [{"quantity": "the binding energy at the best place found, with the Fermi level at mid-gap unless a note says otherwise, in eV (positive for attraction)", "methods_and_checks": ["Plane-wave PAW DFT, on periodic arrays of dislocations 1 to 4 nm apart. r²SCAN relaxed the structures, and the other methods are single points. This kind of calculation missed its small check against measurements. In Si, r²SCAN binds neutral O 44% and neutral B 90% more strongly than measured, and neutral Au 53% more weakly, though measurements average over sites. A weaker check of sites, mostly against images of nitride alloys, passed with 9 of 10: in eight cases in GaN, AlN and diamond (four from one experiment) r²SCAN puts the solute on the observed side of the core, as its size alone would, and in GaN it picks the dislocation that gathers more Al, but not the one that gathers more Mg. Binding energies in other hosts, and the charge levels, are unchecked."], "members": [{"member": "vacancy", "note": "Its charge is −1 at the core and 0 in the perfect crystal. Its Fermi level is 15% of the way up the gap. Its record lists doubts.", "r²SCAN": 2.4, "HSE06": 2.46, "dielectric-dependent r²SCAN hybrid": 2.41}, {"member": "B", "note": "Its charge is −2 at the core and −1 in the perfect crystal. Its Fermi level is 15% of the way up the gap. Its record lists doubts."}, {"member": "C", "note": "Its charge is −1 at the core and −1 in the perfect crystal. Its Fermi level is 15% of the way up the gap. Its record lists doubts.", "r²SCAN": 1.25, "HSE06": 1.31, "dielectric-dependent r²SCAN hybrid": 1.3}, {"member": "N", "note": "Its charge is −2 at the core and 0 in the perfect crystal. Its Fermi level is 15% of the way up the gap. Its record lists doubts."}, {"member": "O", "note": "Its charge is −1 at the core and +1 in the perfect crystal. Its Fermi level is 15% of the way up the gap. Its record lists doubts.", "r²SCAN": 3.25, "HSE06": 2.89, "dielectric-dependent r²SCAN hybrid": 2.96}, {"member": "Si", "note": "Its charge is −1 at the core and −1 in the perfect crystal. Its Fermi level is 15% of the way up the gap. Its record lists doubts."}, {"member": "P", "note": "Its Fermi level is 15% of the way up the gap. Its record lists doubts.", "r²SCAN": 0.24, "HSE06": 0.25, "dielectric-dependent r²SCAN hybrid": 0.25}, {"member": "S", "note": "Its charge is −1 at the core and +1 in the perfect crystal. Its Fermi level is 15% of the way up the gap. Its record lists doubts."}, {"member": "Ga", "note": "Its charge is −1 at the core and 0 in the perfect crystal. Its Fermi level is 15% of the way up the gap. The guest has left its site and is bonded to As, as when it changes places with a neighbour, both at the core and in the perfect crystal. Its record lists doubts.", "r²SCAN": 1.97, "HSE06": 1.91, "dielectric-dependent r²SCAN hybrid": 1.96}, {"member": "Ge", "note": "Its charge is −1 at the core and −1 in the perfect crystal. Its Fermi level is 15% of the way up the gap. Its record lists doubts."}, {"member": "Se", "note": "Its charge is −1 at the core and +1 in the perfect crystal. Its Fermi level is 15% of the way up the gap. Its record lists doubts."}, {"member": "In", "note": "Its charge is −2 at the core and 0 in the perfect crystal. Its Fermi level is 15% of the way up the gap. The guest has left its site and is bonded to As, as when it changes places with a neighbour, both at the core and in the perfect crystal. Its record lists doubts."}, {"member": "Sb", "note": "Its Fermi level is 15% of the way up the gap.", "r²SCAN": 0.51, "HSE06": 0.5, "dielectric-dependent r²SCAN hybrid": 0.52}, {"member": "Te", "note": "Its charge is −1 at the core and +1 in the perfect crystal. Its Fermi level is 15% of the way up the gap. Its record lists doubts."}, {"member": "Bi", "note": "Its Fermi level is 15% of the way up the gap. Its record lists doubts.", "r²SCAN": 0.74, "HSE06": 0.72, "dielectric-dependent r²SCAN hybrid": 0.74}]}]}